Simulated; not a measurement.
{"formula": "KBaMnBr5", "space_group": "C2/c", "property": "magnetic ground state among collinear orders", "method": {"name": "r²SCAN+U+rVV10 (U = 1.7 eV on Mn)", "program": "dft", "known_error": "On oxides and halides with a U in our tests, it told rightly whether a magnet has a net moment or is an antiferromagnet in 158 of 184, missed measured ordered moments by 0.3 μB on average, and gave an order to 10 of 11 that really have none. Its competing phases and elements may have used any of our builds. Put on one zero, their energies agreed within 0.13 meV per atom in nine of ten, but about one magnetic run in fifty ended in another state."}, "notes": ["The moments are spins alone, and a site's is that within a sphere whose radius is about 0.4 of its atom's shortest bond.", "In our tests on five chlorides and bromides, the gap in r²SCAN with a U was up to 1.5 eV too narrow."], "caution": "Some of these results are doubtful; see the notes after them.", "values": {"magnetic_order": "ferromagnetic", "kind_of_order_is_decided_in_this_method": false, "net_moment_μB_per_formula_unit": 5.0, "magnetisation_T": 0.19, "site_moments_μB": {"Mn": 4.43}, "list_of_orders": [{"order": "spins opposed in none of the Mn–Mn pairs at 6.03 Å and all at 7.12 Å", "energy_meV_per_magnetic_atom": -0.2}, {"order": "spins opposed in half of the Mn–Mn pairs at 6.03 Å and none at 7.12 Å", "energy_meV_per_magnetic_atom": -0.2}, {"order": "spins opposed in half of the Mn–Mn pairs at 6.03 Å and half at 7.12 Å", "energy_meV_per_magnetic_atom": -0.2}, {"order": "spins opposed in all of the Mn–Mn pairs at 6.03 Å and none at 7.12 Å", "energy_meV_per_magnetic_atom": -0.2}, {"order": "parallel spins", "energy_meV_per_magnetic_atom": 0}]}, "structure": {"cell": {"a": 9.589, "b": 13.122, "c": 10.532, "beta": 110.32}, "sites": [["K", "4e", 0, 0.3657, 0.25], ["Ba", "4a", 0, 0, 0], ["Mn", "4e", 0, 0.6825, 0.25], ["Br", "4e", 0, 0.123, 0.25], ["Br", "8f", 0.1499, 0.2051, 0.6534], ["Br", "8f", 0.155, 0.4309, 0.9415]], "relaxed_in": "r²SCAN+U+rVV10 (U = 1.7 eV on Mn)", "starting_structure": "a calculated one from the Alexandria database"}, "ground_state": {"method": "r²SCAN+U+rVV10", "program": "dft", "energy_above_hull_meV_per_atom": 119}, "notes_on_the_results": {"notes": ["By their coarse meshes of k-points, the list's energies can be several meV off.", "The lowest orders that were compared lie within 1 meV per magnetic atom of each other, so in this method the crystal would order only below about 10 K, if at all, unless other pairs of spins couple more strongly.", "The magnetic order is undecided, since the lowest states are too close to rank with confidence. One of them has opposed spins and no net moment, and the values are for another.", "No state is clearly lower than this one, of those found from nine collinear starts. The list's distances and energies, per Mn, are from rougher runs with fewer k-points, on the structure relaxed from parallel spins. With the two compared states relaxed and with the full k-points, the lowest of them lies 0.1 meV per Mn below this state, which is too little to count. The gap depends on the order: in r²SCAN+U+rVV10 and on the same k-points, another state, with opposed spins and no net moment, has a gap that is 0.22 eV wider. The list leaves out further states, from −0.1 up."]}}